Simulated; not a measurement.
{"material": "amorphous Ti₆₀Sc₂₆Si₁₄ oxide", "family": "amorphous high-κ oxides", "design": {"base": "Ti", "second": "Si", "second_percent": 14, "third": "Sc", "third_percent": 26, "fourth": null, "fourth_percent": 0, "nitrogen": 0}, "nominal_atomic_percent": {"O": 65.16, "Sc": 9.06, "Si": 4.88, "Ti": 20.91}, "method": "One cell of this glass, which learned potentials quenched from the melt and DFT then relaxed. One cell's values scatter about the glass's. Springs kept the hot anions from pairing. So fast a quench leaves more disorder than a real glass has, and the composition may really crystallise or unmix. VASP then calculated the cells in r²SCAN+rVV10 at one k-point, without spin. A cell counts as relaxed if no force is over 0.15 eV/Å. A learned potential proposes how the ions follow a strain or a field, and directions in which it slides are pinned. That can leave one cell's modulus a fifth too high. The moduli are Voigt's averages, an upper bound. Neighbours are counted within 1.32 times the cation's usual distance to its three nearest anions, and their means are over the cations. The mean bond length averages each kind of bond's median. The formation energy is from the elements' crystals and molecules, whose runs had their own cutoff and k-meshes, with no correction. The electrons' responses are plain r²SCAN's. The spectrum is of independent electrons on a finer mesh, with the empty bands raised by HSE06's shift. Tauc's line is fitted where α is 30,000 to 200,000 per cm, and no gap is given where it ends well below the cells' lowest transitions. The index is at 633 nm, from ε∞ in a finite field, with that spectrum's dispersion.", "check_against_measurements": {"summary": "Against measurements on dense films and bulk glasses of oxides and oxynitrides, this method's mean error, and its root-mean-square error in a change, were: density 1% low and 5% (45 cases); Young's modulus 18% low and 21% (29 cases); index 1% high and 3% (34 cases); dielectric constant κ 3% low and 37% (76 cases); Tauc gap 13% low and 23% (31 cases, and 1 with no value). Over amorphous materials of all sorts, they were 1% high and 2% for 50 bond lengths, and 1% high and 13% for 53 coordination numbers. No formation energy or thermal conductivity was compared.", "properties": {"density": {"bar": "met", "least_change_taken_as_resolved": "12%"}, "Young's modulus": {"bar": "missed, with an error in a change of 21% (23% among films), against a bar of 11% and 64% for predicting no change", "least_change_taken_as_resolved": "26%"}, "refractive index": {"bar": "missed, with an error in a change of 4.1% among films, against a bar of 3.5% and 19% for predicting no change", "least_change_taken_as_resolved": "7%"}, "dielectric constant κ": {"bar": "missed, with an error in a change of 37% (45% among films), against a bar of 15% and 90% for predicting no change", "least_change_taken_as_resolved": "57%"}, "Tauc gap": {"bar": "missed, with an error in a change of 23%, against a bar of 9% and 39% for predicting no change", "least_change_taken_as_resolved": "26%"}, "mean bond length": {"bar": "missed, with an error in a change of 2.7% among films, against a bar of 2% and 22% for predicting no change", "least_change_taken_as_resolved": "4%"}, "mean coordination number": {"bar": "missed, with an error in a change of 13% (15% among films), against a bar of 10% and 69% for predicting no change", "least_change_taken_as_resolved": "17%"}}}, "atoms_in_the_cell": {"O": 67, "Sc": 10, "Si": 5, "Ti": 21}, "density_g_per_cm3": 3.713, "youngs_modulus_gpa": 126.98, "mean_coordination": 5.528, "mean_bond_length_angstrom": 1.965, "formation_energy_ev_per_atom": -3.388, "bulk_modulus_gpa": 102.164, "shear_modulus_gpa": 49.109, "failures": [], "structure_from_the_learned_potential": {"cubic_cell_side_angstrom": 10.602, "positions_angstrom": {"O": [[4.423, 10.046, 4.966], [4.664, 7.433, 5.851], [10.523, 5.795, 1.362], [2.975, 8.039, 8.294], [1.87, 5.604, 10.229], [0.73, 1.584, 3.017], [9.849, 9.334, 1.8], [0.828, 10.009, 7.94], [5.137, 3.126, 3.927], [2.968, 1.887, 5.454], [2.65, 5.811, 3.041], [6.725, 6.16, 5.325], [1.48, 3.173, 0.446], [8.441, 4.93, 3.133], [8.815, 6.497, 10.144], [5.981, 1.066, 6.168], [2.028, 3.709, 7.346], [2.354, 8.655, 5.815], [6.653, 2.289, 0.843], [8.673, 10.369, 3.992], [5.39, 5.959, 2.79], [5.356, 8.817, 7.812], [8.634, 2.498, 4.774], [0.161, 4.654, 8.779], [4.112, 1.687, 0.429], [3.746, 0.94, 2.978], [9.033, 7.654, 3.928], [3.715, 5.123, 5.122], [0.848, 4.039, 5.022], [5.439, 3.527, 6.792], [10.405, 1.86, 8.037], [7.932, 7.405, 1.634], [6.614, 8.711, 3.782], [6.299, 5.391, 0.413], [3.768, 4.106, 9.155], [4.725, 9.459, 1.882], [3.469, 0.177, 7.5], [10.343, 8.48, 6.072], [6.273, 0.737, 3.686], [1.892, 9.467, 2.427], [4.219, 7.084, 0.402], [8.731, 3.956, 0.509], [0.999, 0.171, 0.45], [7.161, 4.28, 9.004], [0.954, 7.187, 4.085], [5.422, 1.813, 8.775], [0.293, 1.419, 5.485], [1.732, 6.275, 6.535], [6.459, 7.93, 9.918], [9.789, 5.96, 5.675], [4.108, 4.51, 1.265], [8.948, 1.715, 10.124], [7.317, 9.915, 1.213], [8.927, 9.476, 9.358], [0.036, 7.388, 8.392], [8.841, 1.825, 2.158], [3.843, 7.79, 3.703], [7.875, 6.929, 7.781], [2.252, 1.749, 9.081], [7.735, 2.255, 7.632], [2.548, 3.301, 2.928], [4.1, 9.807, 9.989], [5.378, 6.207, 8.229], [9.373, 3.878, 6.78], [7.225, 8.792, 6.178], [8.56, 0.151, 6.479], [0.872, 8.103, 0.234]], "Sc": [[4.008, 4.778, 7.2], [2.229, 1.626, 1.503], [1.721, 1.241, 7.148], [5.322, 3.429, 10.354], [8.896, 8.772, 7.428], [8.286, 4.728, 5.095], [10.347, 0.362, 9.466], [1.747, 4.903, 1.541], [5.657, 0.597, 1.727], [9.045, 3.453, 8.877]], "Si": [[6.156, 2.203, 7.351], [8.266, 2.424, 0.801], [10.222, 7.337, 4.941], [4.969, 5.914, 1.183], [0.778, 9.35, 1.267]], "Ti": [[8.328, 8.839, 2.805], [0.543, 4.806, 6.727], [6.24, 7.287, 6.935], [8.723, 5.587, 1.527], [4.014, 4.471, 3.409], [7.888, 8.626, 0.096], [1.343, 8.289, 7.421], [9.292, 1.862, 6.506], [4.742, 1.456, 4.54], [4.462, 8.142, 9.443], [9.581, 1.35, 3.681], [7.142, 6.028, 9.307], [3.964, 9.239, 6.553], [2.589, 6.758, 4.735], [7.15, 10.346, 5.197], [1.604, 2.545, 4.427], [5.646, 7.243, 4.17], [3.582, 9.556, 3.148], [3.861, 0.867, 9.282], [0.256, 6.557, 10.033], [1.931, 3.831, 9.329]]}}, "structure_relaxed_by_dft": {"cubic_cell_side_angstrom": 10.605, "positions_angstrom": {"O": [[4.454, 10.04, 4.97], [4.677, 7.442, 5.857], [10.53, 5.777, 1.37], [2.963, 8.039, 8.304], [1.863, 5.604, 10.226], [0.737, 1.573, 3.011], [9.865, 9.393, 1.841], [0.812, 10.008, 7.929], [5.13, 3.123, 3.934], [2.962, 1.865, 5.461], [2.648, 5.802, 3.055], [6.735, 6.161, 5.331], [1.5, 3.167, 0.448], [8.41, 4.95, 3.132], [8.823, 6.413, 10.121], [5.977, 1.062, 6.186], [2.047, 3.757, 7.346], [2.363, 8.671, 5.811], [6.652, 2.284, 0.842], [8.67, 10.366, 4.016], [5.39, 5.964, 2.792], [5.358, 8.809, 7.824], [8.656, 2.505, 4.775], [0.165, 4.64, 8.779], [4.111, 1.683, 0.434], [3.752, 0.94, 2.992], [9.013, 7.66, 3.924], [3.726, 5.145, 5.127], [0.857, 4.022, 5.043], [5.441, 3.527, 6.79], [10.417, 1.87, 8.031], [7.981, 7.436, 1.596], [6.611, 8.709, 3.765], [6.294, 5.389, 0.414], [3.782, 4.114, 9.164], [4.736, 9.47, 1.883], [3.472, 0.169, 7.505], [10.343, 8.462, 6.07], [6.277, 0.745, 3.698], [1.903, 9.475, 2.416], [4.215, 7.085, 0.402], [8.735, 3.944, 0.525], [1.009, 0.169, 0.433], [7.131, 4.263, 9.015], [0.953, 7.209, 4.068], [5.425, 1.813, 8.782], [0.293, 1.406, 5.484], [1.717, 6.3, 6.516], [6.455, 7.926, 9.927], [9.796, 5.948, 5.646], [4.098, 4.516, 1.274], [8.948, 1.714, 10.124], [7.31, 9.941, 1.211], [8.928, 9.481, 9.358], [0.038, 7.376, 8.389], [8.833, 1.807, 2.173], [3.846, 7.794, 3.7], [7.879, 6.939, 7.792], [2.264, 1.765, 9.054], [7.744, 2.265, 7.634], [2.547, 3.296, 2.93], [4.107, 9.807, 9.99], [5.378, 6.208, 8.227], [9.37, 3.893, 6.794], [7.224, 8.796, 6.18], [8.561, 0.164, 6.491], [0.826, 8.096, 0.251]], "Sc": [[4.013, 4.779, 7.21], [2.238, 1.615, 1.508], [1.718, 1.216, 7.141], [5.324, 3.428, 10.358], [8.906, 8.789, 7.425], [8.283, 4.717, 5.092], [10.346, 0.367, 9.46], [1.758, 4.899, 1.537], [5.646, 0.618, 1.732], [9.036, 3.463, 8.888]], "Si": [[6.161, 2.208, 7.363], [8.27, 2.412, 0.813], [10.215, 7.336, 4.919], [4.968, 5.917, 1.186], [0.777, 9.358, 1.267]], "Ti": [[8.337, 8.861, 2.802], [0.527, 4.817, 6.735], [6.258, 7.285, 6.928], [8.736, 5.588, 1.519], [4.013, 4.478, 3.419], [7.868, 8.662, 0.091], [1.348, 8.279, 7.408], [9.296, 1.872, 6.513], [4.743, 1.464, 4.562], [4.464, 8.138, 9.443], [9.598, 1.335, 3.688], [7.128, 6.018, 9.306], [3.978, 9.238, 6.552], [2.584, 6.771, 4.734], [7.142, 10.357, 5.206], [1.606, 2.536, 4.424], [5.647, 7.25, 4.17], [3.59, 9.559, 3.148], [3.863, 0.863, 9.284], [0.234, 6.541, 10.022], [1.939, 3.832, 9.329]]}}, "run_times": ["melt and quench on the learned potential PET-MAD-S 1.6 (with VASP's single points, to correct its pressure), 6 runs (98 to 103 atoms): 6,003 to 6,558 s each on 4 vCPUs (AMD EPYC).", "r²SCAN+rVV10 relaxation in VASP, 6 runs (98 to 103 atoms): 325 to 3,846 s each on 16 vCPUs (AMD EPYC, Intel Xeon).", "r²SCAN response to a field in VASP, 4 runs (98 to 103 atoms): 1,005 to 1,539 s each on 16 vCPUs (AMD EPYC, Intel Xeon).", "r²SCAN+rVV10 force constants in VASP, 4 runs (98 to 103 atoms): 677 to 1,040 s each on 16 vCPUs (AMD EPYC, Intel Xeon).", "r²SCAN+rVV10 elastic constants in VASP, 6 runs (98 to 103 atoms): 1,227 to 2,166 s each on 16 vCPUs (AMD EPYC, Intel Xeon).", "HSE06 levels in VASP, 4 runs (98 to 103 atoms): 238 to 382 s each on 16 vCPUs (AMD EPYC, Intel Xeon).", "r²SCAN optical spectrum in VASP, 4 runs (98 to 103 atoms): 496 to 656 s each on 16 vCPUs (AMD EPYC, Intel Xeon)."]}